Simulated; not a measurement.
{"formula": "Ba4ZrN4", "space_group": "P-1", "property": "electronic permittivity and Born charges", "method": {"name": "HSE06 perturbation theory, with the ions held, on the structure from r²SCAN", "program": "dft", "known_error": "In our tests of HSE06 on 19 crystals without moments, the electronic permittivity was typically 2% from the measured one, and at worst 35% too low."}, "notes": ["The indices and the reflectance, at normal incidence, hold well below the gap and above the vibrations, and the polarisability is by Clausius and Mossotti's relation. A single permittivity is a mean over directions, and the single index and the reflectance follow from the mean electronic permittivity. The principal indices are listed lowest first, and the birefringence is their spread.", "Tensors have x along a and y in the plane of a and b, and a Born tensor is that of the atom at its site's listed position, with a row for each direction of the field. An element's sites are numbered in the structure's order.", "The structure's stability wasn't tested in HSE06.", "The remaining notes are on the crystal's structure and ground state.", "The gap in r²SCAN is typically 20 to 30% too narrow, by our tests."], "caution": "Some of these results are doubtful; see the notes after them.", "structure": {"cell": {"a": 6.857, "b": 6.87, "c": 9.99, "alpha": 71.71, "beta": 78.7, "gamma": 65.79}, "sites": [["Ba", "2i", 0.2152, 0.4766, 0.118], ["Ba", "2i", 0.2367, 0.9204, 0.3378], ["Ba", "2i", 0.2453, 0.2618, 0.5351], ["Ba", "2i", 0.2824, 0.008, 0.9368], ["Zr", "2i", 0.2801, 0.6578, 0.7419], ["N", "2i", 0.0366, 0.8265, 0.8725], ["N", "2i", 0.1114, 0.6786, 0.5785], ["N", "2i", 0.4486, 0.3462, 0.8746], ["N", "2i", 0.487, 0.832, 0.6858]], "relaxed_in": "r²SCAN", "starting_structure": "a calculated one from the Materials Project"}, "values": {"electronic_permittivity": 6.1, "refractive_index": 2.47, "principal_refractive_indices": [2.395, 2.487, 2.525], "birefringence": 0.129, "reflectance_below_the_gap": 0.179, "electronic_polarisability_Å3_per_formula_unit": 30.5, "electronic_permittivity_tensor": [[6.14, -0.25, -0.09], [-0.25, 5.9, 0.03], [-0.09, 0.03, 6.26]], "born_charges_e": [{"site": "Ba1", "mean": 2.68, "tensor": [[2.81, 0.01, 0.11], [-0.06, 2.21, -0.29], [0.11, -0.35, 3.02]]}, {"site": "Ba2", "mean": 2.52, "tensor": [[2.39, -0.35, 0.02], [-0.13, 2.41, -0.11], [-0.14, -0.22, 2.75]]}, {"site": "Ba3", "mean": 2.55, "tensor": [[2.56, -0.21, -0.02], [-0.34, 2.72, 0.03], [0.1, 0.27, 2.36]]}, {"site": "Ba4", "mean": 2.62, "tensor": [[2.56, 0.05, -0.14], [0.11, 2.76, 0.44], [-0.14, 0.45, 2.54]]}, {"site": "Zr", "mean": 2.81, "tensor": [[3.09, -0.02, 0.23], [-0.29, 2.58, -0.1], [0.32, -0.33, 2.75]]}, {"site": "N1", "mean": -3.3, "tensor": [[-3.21, 0.71, 0.33], [0.72, -3.29, -0.97], [0.28, -0.69, -3.39]]}, {"site": "N2", "mean": -3.32, "tensor": [[-3.56, -0.07, -0.89], [-0.15, -2.81, -0.08], [-0.88, -0.2, -3.59]]}, {"site": "N3", "mean": -3.31, "tensor": [[-2.71, 0.38, -0.27], [0.41, -3.91, 0.94], [-0.31, 0.74, -3.31]]}, {"site": "N4", "mean": -3.24, "tensor": [[-3.93, -0.48, 0.63], [-0.27, -2.67, 0.15], [0.68, 0.33, -3.13]]}]}, "ground_state": {"method": "r²SCAN", "program": "dft", "energy_above_hull_meV_per_atom": 20, "magnetic_order": "none"}, "notes_on_the_results": {"notes": ["Where the gap without exact exchange is narrow or closed, as it is here, HSE06's electronic permittivity can be far off."]}, "run_times": {"this_property": ["HSE06 single point (18 atoms, 24 k-points): 42 s on 16 vCPUs (Intel Xeon).", "HSE06 DFPT permittivity and Born charges with their ground state (18 atoms, 24 k-points, further k-points of its own for the field's response): 2.9 min on 32 vCPUs (Intel Xeon).", "Together these used 1.7 vCPU-hours."]}}